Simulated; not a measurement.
{"material": "amorphous Hf₇₅Si₉Zr₉Ta₇ oxide", "nominal_atomic_percent": {"Hf": 24.71, "O": 67.05, "Si": 2.97, "Ta": 2.31, "Zr": 2.97}, "how_its_cells_were_made": "The learned potential PET-MAD-S 1.6 cooled 6 melts of about 99 atoms (starting temperature 4200 to 4400 K) at 93 to 98 K/ps, with its pressure corrected to DFT's, to 45% of their starting temperature, and then to 300 K in a few ps. VASP, in r²SCAN+rVV10 without spin, then relaxed each glass's atoms and volume at 0 K. Springs kept the hot anions from pairing. So fast a quench leaves more disorder than a real glass has, and the composition may really crystallise or unmix.", "cell": "Number 2 of 6. One cell's values scatter about the glass's.", "atoms_in_the_cell": {"Hf": 25, "O": 67, "Si": 3, "Ta": 2, "Zr": 3}, "structure": {"method": "A learned potential's quench, last relaxed in r²SCAN+rVV10 by our DFT code.", "cubic_cell_side_angstrom": 10.658, "positions_angstrom": {"Hf": [[10.47, 8.86, 9.63], [9.14, 6.5, 6.31], [9.47, 4.0, 8.67], [8.5, 1.03, 7.52], [2.42, 5.37, 9.9], [6.67, 4.3, 6.59], [3.51, 5.14, 6.38], [2.94, 4.93, 2.92], [8.42, 9.6, 5.27], [5.09, 7.03, 2.0], [8.21, 5.54, 3.32], [5.26, 2.55, 9.11], [0.88, 7.22, 3.98], [10.31, 6.34, 1.01], [2.93, 2.4, 0.64], [7.49, 4.38, 0.66], [5.14, 10.39, 1.09], [5.14, 10.3, 6.64], [3.37, 9.08, 4.11], [1.44, 2.33, 7.95], [8.62, 0.94, 0.01], [0.46, 4.12, 5.25], [2.77, 10.22, 8.96], [0.94, 9.44, 6.41], [8.05, 8.74, 1.57]], "O": [[3.42, 6.16, 8.23], [4.55, 9.15, 2.55], [1.53, 8.9, 2.92], [2.08, 3.84, 6.79], [1.92, 5.58, 4.95], [2.79, 2.12, 4.77], [1.87, 0.42, 7.32], [8.9, 7.78, 10.51], [7.93, 9.46, 3.4], [4.55, 0.39, 4.9], [7.5, 7.82, 5.86], [10.11, 8.22, 5.36], [3.84, 6.81, 0.09], [9.46, 7.37, 2.52], [0.5, 2.1, 5.79], [7.1, 10.26, 6.82], [6.43, 4.06, 9.74], [0.84, 1.79, 0.88], [3.75, 2.85, 2.5], [9.8, 9.91, 0.94], [10.21, 4.89, 6.92], [1.2, 3.68, 3.4], [5.44, 6.13, 6.22], [9.35, 10.46, 9.1], [7.77, 5.33, 5.28], [6.69, 7.32, 9.11], [4.58, 0.97, 7.96], [10.16, 2.1, 8.27], [2.09, 4.29, 0.99], [2.11, 8.06, 5.44], [1.2, 6.19, 2.3], [6.32, 2.91, 5.04], [3.52, 7.0, 3.39], [4.88, 3.77, 7.3], [4.05, 8.97, 7.72], [7.3, 6.22, 1.49], [1.9, 10.45, 4.91], [6.16, 8.42, 0.91], [1.47, 9.71, 10.48], [5.07, 8.55, 5.28], [7.18, 3.88, 2.64], [8.77, 1.64, 2.13], [7.19, 10.59, 0.88], [9.37, 7.57, 8.14], [0.87, 6.85, 10.19], [6.4, 6.83, 3.71], [8.9, 2.99, 10.56], [6.0, 1.43, 2.99], [9.27, 3.39, 4.08], [7.25, 1.33, 9.15], [4.87, 1.63, 0.18], [8.89, 5.5, 10.04], [2.37, 1.46, 9.52], [10.04, 5.84, 4.51], [0.54, 1.13, 3.32], [3.61, 3.66, 9.7], [7.95, 5.59, 7.85], [8.24, 1.03, 5.1], [0.81, 4.13, 9.17], [4.32, 9.52, 10.13], [4.15, 4.25, 4.6], [3.06, 0.44, 1.59], [8.02, 3.03, 7.33], [4.63, 5.15, 1.88], [1.29, 8.78, 8.22], [9.83, 10.39, 6.53], [9.5, 4.7, 1.79]], "Si": [[8.23, 6.81, 9.13], [1.42, 1.33, 4.68], [6.06, 7.28, 5.25]], "Ta": [[7.71, 2.15, 3.67], [4.58, 2.33, 4.11]], "Zr": [[10.48, 2.89, 2.19], [4.73, 7.64, 9.2], [1.14, 10.47, 1.69]]}}, "density": {"method": "The volume that VASP's r²SCAN+rVV10 gave after the learned potential's quench.", "known_error": "It was 4% from the measured density (root mean square) in 45 oxide glasses and dense films.", "g_per_cm3": 8.58}, "thermal_conductivity": {"method": "Calculated by the harmonic theory of Allen and Feldman, in r²SCAN+rVV10 without spin, by our plane-wave PAW DFT code. That relaxed the cell's atoms again at its volume, to 0.003 eV/Å, and found its force constants by perturbation theory, at 500 eV and Γ. They were interpolated to 4×4×4 wavevectors, with the long-ranged forces of the Born charges. A mode's diffusivity sums its couplings to the others by the heat flux, and we gave that sum's delta function a Gaussian's standard deviation of 1.2 meV, which is four spacings of the lower half of the modes. The modes have Bose–Einstein statistics, and the structure is frozen at every temperature. Anharmonicity, the long free paths of sound waves, any electrons' heat and a film's interfaces are left out.", "known_error": "It usually reads low, and it failed its check on films. For about 55 bulk oxide glasses at room temperature, it gave a median 0.8 of the measured value, and 0.65 to 1.1 for eight in ten. About a quarter of those were measured as diffusivities, which we multiplied by our own heat capacities. For 19 oxide and nitride films the median was 0.8 too, but that range was 0.5 to 1.6, and it predicted the changes between one laboratory's films no better than assuming none. In–Zn and In–Ga–Zn oxides read 0.45 to 0.75, and no oxide of Hf or Zr could be checked. Other temperatures are nearly unchecked, and the cold values can be much lower still, as Si₃N₄'s was at 100 K.", "at_300_k_w_per_m_k": 0.865, "along_x_y_and_z_at_300_k_w_per_m_k": [0.829, 0.908, 0.858], "by_temperature_w_per_m_k": {"100 K": 0.412, "150 K": 0.578, "200 K": 0.705, "250 K": 0.798, "300 K": 0.865, "400 K": 0.949, "500 K": 0.997, "600 K": 1.03}}, "dielectric_response": {"method": "Perturbation theory in r²SCAN+rVV10 by our DFT code, on a shifted 2×2×2 mesh, with the ions' part from the harmonic modes at Γ. One soft mode can dominate that part in a cell.", "known_error": "These weren't themselves checked against measurements. In 356 oxide cells both constants were a median 2% above those of a method in VASP, whose static constant erred by about 25% against measured oxides. That one was 1.6 to 1.8 times too high for five of nine films with much La or Zr, and only 0.4 to 0.6 of the four highest measured constants, those of Nb₂O₅, SrTa₂O₆, LaLuO₃ and a bismuth borate.", "electronic_dielectric_constant": 4.33, "static_dielectric_constant": 20.8, "mean_born_charges_e": {"Hf": 5.04, "O": -2.46, "Si": 3.8, "Ta": 6.07, "Zr": 5.01}}, "run_times": ["r²SCAN+rVV10 relaxation, perturbation theory with a field and Allen–Feldman sums in our DFT code (100 atoms): 796 s on 16 vCPUs (AMD EPYC)."]}